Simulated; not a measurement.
{"formula": "C4H12AlF5N10", "space_group": "Fdd2", "property": "electric field gradients and quadrupole couplings", "method": {"name": "r²SCAN+rVV10", "program": "dft", "known_error": "In our tests on 74 crystals, 83 quadrupole couplings of various elements lay typically 10% from the measured ones, and within 25% four times in five, though small ones can be far off."}, "notes": ["The gradients are for atoms at rest. Vzz is the tensor's principal value of largest size. A coupling is the size of eQVzz/h, for the isotope's tabulated quadrupole moment Q (Stone, IAEA, INDC(NDS)-0833, 2021). A site's number counts its element's sites in the structure's order.", "Our tests had no ²H, and no ¹⁴N in a molecule. Where water or a CH₃, NH₃ or NH₄ group turns, a measured coupling is an average, and can be far smaller.", "The remaining notes are on the crystal's structure and ground state.", "The gap in r²SCAN+rVV10 is typically 20 to 30% too narrow, by our tests."], "caution": "Some of these results are doubtful; see the notes after them.", "values": {"sites": {"Al": {"Vzz_1e21_V_per_m2": 1.52, "asymmetry": 0.65, "Vzz_axis": "along c (towards a neighbouring F)", "isotope": "27Al", "quadrupole_coupling_size_MHz": 5.4, "highest_NQR_line_MHz": 1.51}, "C1": {"Vzz_1e21_V_per_m2": -1.63, "asymmetry": 0.36}, "C2": {"Vzz_1e21_V_per_m2": 1.37, "asymmetry": 0.83}, "N1": {"Vzz_1e21_V_per_m2": 9.48, "asymmetry": 0.32, "isotope": "14N", "quadrupole_coupling_size_MHz": 4.68, "highest_NQR_line_MHz": 3.88}, "N2": {"Vzz_1e21_V_per_m2": -8.61, "asymmetry": 0.76, "isotope": "14N", "quadrupole_coupling_size_MHz": 4.25, "highest_NQR_line_MHz": 4.0}, "N3": {"Vzz_1e21_V_per_m2": -8.33, "asymmetry": 0.43, "isotope": "14N", "quadrupole_coupling_size_MHz": 4.11, "highest_NQR_line_MHz": 3.53}, "N4": {"Vzz_1e21_V_per_m2": -6.63, "asymmetry": 0.56, "isotope": "14N", "quadrupole_coupling_size_MHz": 3.28, "highest_NQR_line_MHz": 2.91}, "N5": {"Vzz_1e21_V_per_m2": -7.79, "asymmetry": 0.53, "isotope": "14N", "quadrupole_coupling_size_MHz": 3.85, "highest_NQR_line_MHz": 3.4}, "H1": {"Vzz_1e21_V_per_m2": 2.85, "asymmetry": 0.2, "isotope": "2H", "quadrupole_coupling_size_MHz": 0.197, "highest_NQR_line_MHz": 0.158}, "H2": {"Vzz_1e21_V_per_m2": 3.46, "asymmetry": 0.15, "isotope": "2H", "quadrupole_coupling_size_MHz": 0.239, "highest_NQR_line_MHz": 0.188}, "H3": {"Vzz_1e21_V_per_m2": 3.05, "asymmetry": 0.18, "isotope": "2H", "quadrupole_coupling_size_MHz": 0.211, "highest_NQR_line_MHz": 0.168}, "H4": {"Vzz_1e21_V_per_m2": 3.02, "asymmetry": 0.18, "isotope": "2H", "quadrupole_coupling_size_MHz": 0.209, "highest_NQR_line_MHz": 0.166}, "H5": {"Vzz_1e21_V_per_m2": 2.57, "asymmetry": 0.19, "isotope": "2H", "quadrupole_coupling_size_MHz": 0.178, "highest_NQR_line_MHz": 0.142}, "H6": {"Vzz_1e21_V_per_m2": 2.98, "asymmetry": 0.21, "isotope": "2H", "quadrupole_coupling_size_MHz": 0.206, "highest_NQR_line_MHz": 0.165}, "F1": {"Vzz_1e21_V_per_m2": 11.2, "asymmetry": 0.07}, "F2": {"Vzz_1e21_V_per_m2": -5.25, "asymmetry": 0.96}, "F3": {"Vzz_1e21_V_per_m2": 5.89, "asymmetry": 0.45}}}, "structure": {"cell": {"a": 20.554, "b": 29.51, "c": 3.637}, "sites": [["Al", "8a", 0, 0, -0.0203], ["C", "16b", 0.0628, 0.1878, 0.7825], ["C", "16b", 0.0971, 0.1246, 0.5306], ["N", "16b", 0.0151, 0.1589, 0.8264], ["N", "16b", 0.0369, 0.1196, 0.6592], ["N", "16b", 0.0611, 0.2323, 0.8793], ["N", "16b", 0.1145, 0.168, 0.6044], ["N", "16b", 0.1174, 0.3436, 0.6128], ["H", "16b", 0.0133, 0.0901, 0.7254], ["H", "16b", 0.0252, 0.2388, 1.0636], ["H", "16b", 0.0701, 0.3489, 0.5383], ["H", "16b", 0.1045, 0.2465, 0.9572], ["H", "16b", 0.0943, 0.4332, 0.746], ["H", "16b", 0.1109, 0.0647, 0.267], ["F", "8a", 0, 0, 0.479], ["F", "16b", 0.0335, 0.4436, 0.4784], ["F", "16b", 0.0806, 0.0226, 0.9764]], "relaxed_in": "r²SCAN+rVV10", "starting_structure": "a measured one from the Crystallography Open Database"}, "ground_state": {"method": "r²SCAN+rVV10", "program": "dft", "energy_above_hull_meV_per_atom": 84, "magnetic_order": "none"}, "notes_on_the_results": {"notes": ["By Löwdin's projections, Al's p orbital along the axis of Vzz holds 0.37 electrons, and the two across it 0.36 each on average. These counts move charge from anions to cations, so they compare only between sites with like neighbours, and to about 0.03 electron. In our tests an imbalance of under 0.2 electron followed the gradient poorly.", "Where the asymmetry is near 1, Vzz's sign and axis say little."]}, "run_times": {"this_property": ["r²SCAN+rVV10 single point with electric field gradients (64 atoms, 80 k-points): 43 s on 16 vCPUs (AMD EPYC).", "r²SCAN+rVV10 single point (64 atoms, 80 k-points): 51 s on 16 vCPUs (AMD EPYC).", "Together these used 25 vCPU-minutes."]}}